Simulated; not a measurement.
{"formula": "ScHfGe", "space_group": "P4/nmm", "property": "optical response and colour of a metal", "method": {"name": "r²SCAN", "program": "dft", "known_error": "In our tests on 21 metals, its reflectance near 633 nm missed the measured one by 4 percentage points in the median, but by 19 to 28 in copper, TiN and AuAl₂, and in an earlier test by 38 in VN."}, "notes": ["The spectrum is that of independent particles, without local fields or spin–orbit coupling. The free electrons' damping isn't calculated, but taken as 0.1 eV. The transitions between bands are smeared by 0.1 eV, and their lifetimes, which would smooth peaks and dips, are left out.", "A reflectance is a flat surface's at normal incidence, and the colour is that of its mirror reflection in daylight. They and ε are means over polarisations. The film is free-standing and has that mean ε, and the sunlight is AM1.5G. The sphere is far smaller than the wavelength, and a value for a range is a mean over photon energy. The dip is the lowest clear local minimum from 390 to 750 nm, and its place is only rough.", "The lowest plasmon is taken as the first energy at which ε₁ rises through zero with an ε₂ under 2, or under 5 if that zero is sharp. The strongest peak of energy loss can lie far higher. Over 8 eV ε₁ often grazes zero, so the plasmon can be many eV wide, and another zero could have counted. Its energy hasn't been tested against measurement."], "structure": {"origin_choice": 2, "cell": {"a": 4.054, "c": 7.473}, "sites": [["Sc", "2c", 0.25, 0.25, 0.3456], ["Hf", "2a", 0.75, 0.25, 0], ["Ge", "2c", 0.25, 0.25, 0.7238]], "relaxed_in": "r²SCAN", "starting_structure": "a calculated one from the Alexandria database"}, "values": {"unscreened_plasma_energy_of_free_electrons_eV": 3.05, "least_unscreened_plasma_energy_over_polarisations_eV": 1.7, "polarisation_of_plasmon_and_onset": "across c", "lowest_plasmon_eV": 16.53, "interband_onset_eV": null, "reflectance_percent": {"450 nm": 52, "550 nm": 51, "633 nm": 48, "650 nm": 46}, "permittivity_at_633_nm": {"ε1": 10, "ε2": 20}, "dip_in_reflectance": {"wavelength_nm": 690, "reflectance_percent": 45}, "interband_ε2": {"0.5 eV": 38, "0.75 eV": 31, "1 eV": 22, "1.25 eV": 19, "1.5 eV": 20, "2 eV": 21, "3 eV": 12, "5 eV": 9.1}, "colour_CIELAB": {"L*": 77, "a*": -2, "b*": -1, "C*": 2}, "sunlight_absorbed_by_an_opaque_piece_percent": 49, "daylight_through_a_10_nm_film_percent": 22, "width_of_hyperbolic_range_eV": 0.0, "absorption_of_a_small_sphere_in_water_um2_per_um3": {"400 to 700 nm": 15, "700 to 1350 nm": 5.8}, "mean_interband_ε2_from_800_to_2500_nm": 25}, "ground_state": {"method": "r²SCAN", "program": "dft", "energy_above_hull_meV_per_atom": 79, "magnetic_order": "none"}, "notes_on_the_results": {"notes": ["The free electrons' plasma energy is 3.05 eV (3.5 across c and 1.7 along c). The plasmon is given for light polarised across c, where the crystal conducts best. That polarisation's ε₁ first rises through zero at 1.13 eV, but with an ε₂ of 20 that is too damped to count as a plasmon. The lowest zero that is sharp, or has little loss, is the plasmon at 16.53 eV.", "Up to 8 eV, the mean ε₂ of the transitions between bands has a local peak of 22 at 2.1 eV. For light polarised across c, the ε₂ of the transitions between bands is already over 1 at 0.3 eV, the lowest energy that is looked at, so no onset is given. A clear window, in which it stays under 1 just above the plasmon, is looked for only where the plasmon lies under 5 eV.", "At 633 nm, by axis, ε is 9.4 + 16i across c and 11 + 28i along c. Depending on the polarisation, it reflects 44% across c and 55% along c, a contrast of 11 points.", "Between 0.5 and 5 eV, a small sphere of it in water absorbs with its most prominent peak at 1.73 eV, where its cross-section for each volume is 8.9 μm² per μm³ and ε is 3.4 + 15i for the polarisation that absorbs most. By 5 eV that cross-section has risen further, to 48. The sphere's plasmon needs ε₁ near −3.5 and a small ε₂.", "From 5.59 eV to 6.48 eV, ε₁ is negative for one polarisation and positive for another, and that is the widest of several such stretches. But to count as hyperbolic it has to be larger in size than ε₂ in both, and no such range is 0.05 eV wide. Within that stretch it comes nearest at 6.00 eV, where ε is −2.1 + 9.7i across c and 3.0 + 8.6i along c."]}, "run_times": {"this_property": ["r²SCAN single point with independent-particle optics (6 atoms, 486 k-points, 108 bands, k·p interpolation between the k-points): 40 s on 4 vCPUs (AMD EPYC)."]}}